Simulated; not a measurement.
{"formula": "EuAl2Se2S2", "space_group": "Cccm", "property": "magnetic ground state among collinear orders", "method": {"name": "r²SCAN+rVV10", "program": "dft", "known_error": "On compounds whose moments are Eu's in our tests, it told rightly whether a magnet has a net moment or is an antiferromagnet in 40 of 65, gave a net moment to 25 of the 51 antiferromagnets, and gave moments to all 6 that have no magnetic order. Its competing phases and elements may have used any of our builds. Put on one zero, their energies agreed within 0.13 meV per atom in nine of ten, but about one magnetic run in fifty ended in another state."}, "notes": ["The moments are spins alone, and a site's is that within a sphere whose radius is about 0.4 of its atom's shortest bond.", "r²SCAN can make the volume of a compound of divalent Eu 5% too small.", "r²SCAN puts europium's filled 4f states too high, so the real gap may be much wider than r²SCAN's."], "caution": "Some of these results are doubtful; see the notes after them.", "structure": {"cell": {"a": 6.085, "b": 10.509, "c": 10.647}, "sites": [["Eu", "4a", 0, 0, 0.25], ["Al", "8l", 0.0076, 0.2621, 0], ["Se", "8k", 0.25, 0.25, 0.3303], ["S", "8l", 0.2302, 0.0871, 0]], "relaxed_in": "r²SCAN+rVV10", "starting_structure": "a calculated one, made by putting other elements into a structure from the Materials Project or the Crystallography Open Database and relaxing it with the learned potential PET-OMat"}, "values": {"magnetic_order": "ferromagnetic", "kind_of_order_is_decided_in_this_method": false, "net_moment_μB_per_formula_unit": 7.0, "magnetisation_T": 0.48, "site_moments_μB": {"Eu": 6.91}, "list_of_orders": [{"order": "parallel spins", "energy_meV_per_magnetic_atom": 0}, {"order": "spins opposed in none of the Eu–Eu pairs at 5.32 Å and all of the bridged Eu–Eu pairs at 6.07 Å", "energy_meV_per_magnetic_atom": 0.1}, {"order": "spins opposed in none of the Eu–Eu pairs at 5.32 Å and half of the bridged Eu–Eu pairs at 6.07 Å", "energy_meV_per_magnetic_atom": 0.2}]}, "ground_state": {"method": "r²SCAN+rVV10", "program": "dft", "energy_above_hull_meV_per_atom": 6}, "notes_on_the_results": {"notes": ["By their coarse meshes of k-points, the list's energies can be several meV off.", "The lowest orders that were compared lie within 1 meV per magnetic atom of each other, so in this method the crystal would order only below about 10 K, if at all, unless other pairs of spins couple more strongly.", "The magnetic order is undecided, since the lowest states are too close to rank with confidence. One of them has opposed spins and no net moment, and the values are for another. The pairs that Se bridges at over 140° are Eu–Se–Eu at 6.07 Å (149°).", "This is the lowest state found from nine collinear starts. The list's distances and energies, per Eu, are from rougher runs with fewer k-points, on the structure relaxed from parallel spins. With the full k-points, and relaxed only where that promised a gain, the best other state lies 0.1 meV per Eu higher. The gap depends on the order: in r²SCAN+rVV10 and on the same k-points, another state, with opposed spins and no net moment, has a gap that is 0.19 eV wider. The list leaves out further states, from +0.4 up."]}}